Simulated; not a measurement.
{"formula": "V3Ru3Pt2", "space_group": "Pmmm", "property": "electric field gradients and quadrupole couplings", "method": {"name": "r²SCAN", "program": "dft", "known_error": "These runs use the DFT code's usual PAW data, as the ground state did."}, "notes": ["The gradients are for atoms at rest. Vzz is the tensor's principal value of largest size. A coupling is the size of eQVzz/h, for the isotope's tabulated quadrupole moment Q (Stone, IAEA, INDC(NDS)-0833, 2021). A site's number counts its element's sites in the structure's order.", "Spin–orbit coupling is left out, which can move the gradients at and beside Pt. In our tests it moved some heavy elements' by next to nothing, and Bi's in Bi₂Se₃ by over half.", "We haven't compared a gradient at Pt with measurement, so the known error doesn't cover it.", "The gradients are those of the magnetic state, whose order, uneven filling of the orbitals or slight distortion can give a site a gradient or an asymmetry that the structure's symmetry forbids. Where it makes a site's atoms differ, the largest is given. An NQR line leaves out the hyperfine field of that order, which would split it.", "The remaining notes are on the crystal's structure and ground state.", "r²SCAN can give a metal moments that are too large, or that the real one lacks, and can choose the wrong order."], "caution": "Some of these results are doubtful; see the notes after them.", "values": {"sites": {"V1": {"Vzz_1e21_V_per_m2": -0.64, "asymmetry": 0.06, "isotope": "51V", "quadrupole_coupling_size_MHz": 0.808, "highest_NQR_line_MHz": 0.173}, "V2": {"Vzz_1e21_V_per_m2": -0.37, "asymmetry": 0.96, "isotope": "51V", "quadrupole_coupling_size_MHz": 0.469, "highest_NQR_line_MHz": 0.091}, "Ru1": {"Vzz_1e21_V_per_m2": -1.88, "asymmetry": 0.52, "isotope": "101Ru", "quadrupole_coupling_size_MHz": 20.9, "highest_NQR_line_MHz": 5.98}, "Ru2": {"Vzz_1e21_V_per_m2": 5.69, "asymmetry": 0.36, "isotope": "101Ru", "quadrupole_coupling_size_MHz": 63.3, "highest_NQR_line_MHz": 18.5}, "Ru3": {"Vzz_1e21_V_per_m2": -2.28, "asymmetry": 0.18, "isotope": "101Ru", "quadrupole_coupling_size_MHz": 25.3, "highest_NQR_line_MHz": 7.55}, "Pt": {"Vzz_1e21_V_per_m2": -3.69, "asymmetry": 0.63, "Vzz_axis": "along c"}}}, "structure": {"cell": {"a": 3.716, "b": 3.846, "c": 7.756}, "sites": [["V", "1a", 0, 0, 0], ["V", "2r", 0, 0.5, 0.2661], ["Ru", "1c", 0, 0, 0.5], ["Ru", "1f", 0.5, 0.5, 0], ["Ru", "1h", 0.5, 0.5, 0.5], ["Pt", "2s", 0.5, 0, 0.2488]], "relaxed_in": "r²SCAN", "starting_structure": "a calculated one from the Alexandria database"}, "ground_state": {"method": "r²SCAN", "program": "dft", "energy_above_hull_meV_per_atom": 46, "magnetic_order": "ferromagnetic"}, "notes_on_the_results": {"notes": ["By Löwdin's projections in the DFT code, Pt's d orbitals hold 8.82 electrons, and dxy + dx²−y² − (dxz + dyz)/2 − dz² is +0.02, with z along the axis of Vzz. These counts move charge from anions to cations, so they compare only between sites with like neighbours, and to about 0.03 electron. A positive imbalance makes Vzz more positive, but uneven p orbitals, which aren't counted, often outweigh it.", "The gradient at Pt is what is left of large parts that cancel.", "At V1, V2, Ru1, Ru2 and Ru3, a coarser mesh of k-points may change the gradient by up to a quarter, or by 0.04 × 10²¹ V/m² where it is small.", "Where the asymmetry is near 1, Vzz's sign and axis say little."]}, "run_times": {"this_property": ["r²SCAN single point with electric field gradients (8 atoms, 3,564 k-points, spin-polarised): 1.7 min on 16 vCPUs (Intel Xeon).", "r²SCAN single point with electric field gradients on a coarser k-mesh as a check (8 atoms, 1,716 k-points, spin-polarised): 47 s on 16 vCPUs (Intel Xeon).", "r²SCAN single point (8 atoms, 800 k-points, spin-polarised): 51 s on 16 vCPUs (AMD EPYC).", "Together these used 54 vCPU-minutes."]}}